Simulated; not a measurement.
{"formula": "LaP", "space_group": "Fm-3m", "property": "relaxed structure and ground state", "method": {"name": "r²SCAN0", "program": "dft", "in_general": "The crystal is relaxed with density functional theory in a plane-wave PAW code, using r²SCAN0, a hybrid of r²SCAN with a quarter of exact exchange, with spin. DFT starts from a learned potential's guess (PET-MAD or PET-OMat) where that lies near the starting structure, and from the starting structure too where the guess goes far. A few collinear magnetic orders are tried wherever a moment survives, and the relaxation keeps the starting symmetry unless such an order lowers it. All this is at 0 K, for perfectly ordered crystals, without zero-point energy, spin–orbit coupling, a Hubbard U or long-range dispersion forces. Here r²SCAN relaxes each crystal first and searches its magnetic orders. r²SCAN0 then relaxes it again on a coarser k-mesh, and its energy is corrected to the usual mesh by the change that r²SCAN shows between the two. In HSE06, where we tested it, that leaves an error of about 2 meV per atom in an insulator, and up to 20 in a metal. Where both functionals give a crystal no moments and a gap of over 0.15 eV, and r²SCAN shows that the coarser mesh displaces its structure, that is corrected in the same way.", "caveats": ["r²SCAN0 is meant for wide gaps. In our tests, those that it put under 5 eV were 0.8 eV too wide on average."]}, "structure": {"cell": {"a": 6.071}, "sites": [["La", "4a", 0, 0, 0], ["P", "4b", 0.5, 0.5, 0.5]], "relaxed_in": "r²SCAN0", "starting_structure": "a measured one from the Crystallography Open Database", "before_relaxation": {"space_group": "Fm-3m", "cell": {"a": 6.025}, "sites": [["La", "4a", 0, 0, 0], ["P", "4b", 0.5, 0.5, 0.5]]}}, "values": {"volume_Å3_per_atom": 27.98, "density_g_per_cm3": 5.04, "formation_energy_eV_per_atom": -1.974, "band_gap_eV": 0.9, "least_direct_gap_eV": 1.29, "magnetic_order": "none"}, "measured": ["Measured at an unlisted temperature: a = 6.025 Å (Meng and Ren, Journal of Solid State Chemistry 95, 346, 1991; COD 1538844). The relaxed volume is 2.3% larger."], "notes_on_the_results": {"notes": ["Relaxed LaP: space group Fm-3m, 2 atoms in the primitive cell, 27.98 Å³ per atom, 5.04 g/cm³", "Neighbours: La has 6 P at 3.04 Å [LaP₆ octahedron]. P has 6 La at 3.04 Å.", "Formation energy: −1.974 eV per atom, from double hcp La (space group P6_3/mmc) and black P (space group Cmce; measured enthalpies usually start from red P or else from white P, which lies higher).", "Magnetism: no moments.", "r²SCAN had relaxed the crystal to 27.98 Å³ per atom.", "Band gap (r²SCAN0): 0.90 eV, indirect, from Γ to X. The least direct gap is 1.29 eV, at X. On this structure r²SCAN's gap is 0.10 eV, and its least direct gap is 0.35 eV. r²SCAN0 is meant for wide gaps. In our tests, those that it put under 5 eV were 0.8 eV too wide on average."]}, "run_times": {"this_calculation": ["r²SCAN single point, 6 runs (2 atoms): from 1 s (6×6×6 k-mesh, spin-polarised, light settings) to 3 s (6×6×6 k-mesh, spin-polarised) on 4 vCPUs, summing to 10 s.", "r²SCAN relaxation (2 atoms, 12×12×12 k-mesh, 5 steps): 18 s on 4 vCPUs (Intel Xeon).", "r²SCAN0 relaxation (2 atoms, 5×5×5 k-mesh, 2 steps): 7 s on 16 vCPUs (AMD EPYC).", "r²SCAN single point with band energies, 3 runs (2 atoms, 7×7×7 k-mesh): from 1 s (bands at 6 k-points) to 2 s (bands at 4 k-points) on 4 vCPUs, summing to 5 s.", "r²SCAN0 single point (2 atoms, 7×7×7 k-mesh): 5 s on 16 vCPUs (AMD EPYC).", "r²SCAN0 single point with band energies (2 atoms, 7×7×7 k-mesh, bands at 1 k-point): 8 s on 16 vCPUs (AMD EPYC).", "Together these used 7.5 vCPU-minutes."]}}